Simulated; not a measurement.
{"formula": "TlSmS2", "space_group": "R-3m", "property": "large polarons", "method": {"name": "r²SCAN+rVV10, by Fröhlich's model and Feynman's solution of it, from the band masses, the Born charges and the vibrations at Γ, with the response to a field in r²SCAN", "program": "our DFT code", "known_error": "In our tests on six simple semiconductors and halides, the electrons' coupling lay within 20% of the value that follows from measurements in five (listed by Devreese, arXiv:cond-mat/0004497) and was half of it in CuCl (whose measured phonon we took from memory), and holes, edges of d or f bands and compounds of Pb, Bi or Po weren't tested; none of those tests used our PAW files with 4f in the core."}, "notes": ["Spin–orbit coupling is left out. Where an edge is made of the levels of Tl, other than s levels, it can change that carrier's mass severalfold, and the other values change with the mass.", "With 4f held in the core, the band edges are those of the other electrons, and the real crystal may have a 4f level between them.", "Masses are in electron masses, at the polar phonons' energy from each band edge, and α is the Fröhlich coupling. The model leaves out short-range forces, which can trap a carrier whatever its α.", "Here k is in the reciprocal vectors of the cell that is given.", "The remaining notes are on the crystal's structure and ground state.", "Sm is calculated as trivalent, with its 4f electrons held in the core, so their moment and levels are left out. Its PAW file is pslibrary's, regenerated with an added f projector that was set by agreement with VASP.", "Sm's empty 4f level may really lie below the conduction band, and narrow the gap.", "The gap in r²SCAN+rVV10 is typically 20 to 30% too narrow, by our tests.", "The ground state's values with spin–orbit coupling are our DFT code's without it, plus the changes that VASP finds in r²SCAN, since our DFT code can't add it with our PAW files that hold 4f electrons in the core."], "structure": {"cell": {"a": 4.081, "c": 22.326}, "sites": [["Tl", "3a", 0, 0, 0], ["Sm", "3b", 0, 0, 0.5], ["S", "6c", 0, 0, 0.2349]], "relaxed_in": "r²SCAN+rVV10", "starting_structure": "a calculated one from the Materials Project"}, "values": {"electron_frohlich_coupling": 2.5, "electron_polaron_binding_meV": 73, "electron_polaron_mass_m_e": 1.8, "hole_frohlich_coupling": 1.37, "hole_polaron_binding_meV": 40, "hole_polaron_mass_m_e": 0.44, "mean_longitudinal_polar_phonon_meV": 29}, "ground_state": {"method": "r²SCAN+rVV10", "program": "our DFT code", "energy_above_hull_meV_per_atom": 0, "magnetic_order_without_4f_moments": "none"}, "notes_on_the_results": {"notes": ["ε∞ is 6.69 and ε₀ is 21.9, and 1/ε∞ − 1/ε₀, as a mean over directions, is 0.103. The longitudinal polar modes that screen most lie between 12 and 35 meV.", "Electrons, at the zone-boundary point k = (0, 0.5, 1): the conductivity mass is 0.83, and α uses ⟨√m⟩² = 1.1. Summed over the polar modes, α is 2.50, and with a mean phonon of 28 meV the length √(ħ/2mω) is 10.8 Å. The polaron is bound by 73.3 meV, and its mass is 1.8. With the band's anisotropy, the coupling is taken to add to the polaron's mass as α = 3.47 would in a round band. By direction and band, the masses run from about 0.34 to 4.8 or more, so one mass stands for them only roughly.", "Holes, at the zone-boundary point k = (0, 0, 1.5): the conductivity mass is 0.33, and α uses ⟨√m⟩² = 0.36. Summed over the polar modes, α is 1.37, and with a mean phonon of 29 meV the length √(ħ/2mω) is 19.2 Å. The polaron is bound by 40.3 meV, and its mass is 0.44. With the band's anisotropy, the coupling is taken to add to the polaron's mass as α = 1.51 would in a round band."]}, "run_times": {"this_property": ["Our DFT code, r²SCAN+rVV10 finite-difference Γ-point phonons with their ground state (4 atoms, 196 k-points): 43 s on 16 vCPUs (AMD EPYC).", "Our DFT code, r²SCAN DFPT permittivity and Born charges with their ground state (4 atoms, 196 k-points, 256-point k-mesh for the field's response in a reduced basis, 1,920-point k-mesh for the sum of the electric susceptibility): 3.8 min on 4 vCPUs (Intel Xeon 6975P-C).", "Our DFT code, r²SCAN+rVV10 single point with band energies, 2 runs (4 atoms, 100 k-points): 8 s (bands at 98 k-points) and 9 s (bands at 56 k-points) on 4 vCPUs (AMD EPYC).", "Together these used 28 vCPU-minutes."]}}